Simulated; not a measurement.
{"formula": "CuSn4", "space_group": "I4/mmm", "property": "Bader charges", "method": {"name": "r²SCAN, with Bader's analysis of the density", "program": "our DFT code", "known_error": "In our tests on over 100 crystals, our DFT code's and VASP's mean charges of an element differed by 0.01 e in the median, and by about 0.3 e at most, in perchlorates, where our DFT code's match a calculation with all the electrons."}, "notes": ["A Bader charge is not an oxidation state: in a salt it's usually smaller, and in an alloy it also counts how the atoms share the space.", "Our own script averages the atoms' charges, and gives any maximum of the density on a bond between two like atoms of a non-metal or metalloid to those atoms.", "Electrons between the atoms, as in an electride, count as an atom's unless the density has a maximum there.", "The values leave out spin–orbit coupling.", "The remaining notes are on the crystal's structure and ground state.", "r²SCAN puts grey tin, the reference for Sn, about 0.1 eV per atom too far below white tin, the metal (against the real difference in Mehl et al., arXiv:2010.07168). So a metal's formation energy can be about 0.1 eV too high for each Sn atom, as our fit to measured intermetallics also finds, with a wide scatter. That changes its energy above the hull only where elemental Sn is a competing phase."], "structure": {"cell": {"a": 4.429, "c": 12.685}, "sites": [["Cu", "2a", 0, 0, 0], ["Sn", "8g", 0, 0.5, 0.1305]], "relaxed_in": "r²SCAN", "starting_structure": "a guess, made by putting other elements into another crystal's structure, and relaxing or resizing it with learned potentials"}, "values": {"mean_charges_e": {"Cu": -0.24, "Sn": 0.06}, "mean_basin_volumes_Å3": {"Cu": 15.3, "Sn": 27.3}}, "ground_state": {"method": "r²SCAN", "program": "our DFT code", "energy_above_hull_meV_per_atom": 128, "magnetic_order": "none"}, "run_times": {"this_property": ["Our DFT code, r²SCAN single point with Bader charges (5 atoms, 800 k-points): 15 s on 4 vCPUs (AMD EPYC)."]}}